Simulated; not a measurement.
{"formula": "Ca3Pd8Bi", "space_group": "R3m", "property": "relaxed structure and formation energy", "method": {"name": "r²SCAN", "program": "our DFT code", "known_error": "On alloys and other crystals with few anions or none in our tests, it missed measured formation enthalpies by 0.05 eV per atom and volumes by 1.5% on average. Its competing phases and elements may have used any of our builds. Put on one zero, their energies agreed within 0.13 meV per atom in nine of ten, but about one magnetic run in fifty ended in another state."}, "notes": ["A learned potential took the relaxation's first steps, and DFT finished it. No distortion of lower symmetry was looked for, except any that an order of spins or orbitals brings, so the crystal may be unstable against one.", "The values with spin–orbit coupling rest on a further run, with no atom moved. All the others leave it out. In our tests on six compounds, our DFT code and VASP differed by 0.01 eV per atom on average in the coupling's effect on the formation energy.", "The hull is built from a list of measured and predicted phases of these elements, in the same method. Most of those were relaxed by a learned potential and then loosely by DFT, which in a few left the potential's cell as it was.", "In our tests the cohesive energies of 22 transition metals missed by 0.4 eV per atom on average, and a compound carries its elements' errors in proportion.", "Without spin–orbit coupling, which lowers free atoms of Tl, Pb, Bi and Po, the cohesive energy is too high.", "The states at the Fermi level are averaged over about 0.1 eV.", "A label such as Ca1 counts that element's sites, in the structure's order.", "The formation energy is relative to fcc Ca, fcc Pd (ferromagnetic in r²SCAN, unlike the real metal; the moments lower that metal by about 10 meV per Pd atom) and rhombohedral Bi.", "Our list of phases has no other structure of this formula, so none was compared."], "structure": {"cell": {"a": 5.435, "c": 26.517}, "sites": [["Ca", "3a", 0, 0, 0], ["Ca", "3a", 0, 0, 0.1286], ["Ca", "3a", 0, 0, 0.5104], ["Pd", "3a", 0, 0, 0.3145], ["Pd", "3a", 0, 0, 0.815], ["Pd", "9b", 0.1655, 0.8345, 0.3998], ["Pd", "9b", 0.1664, 0.8336, 0.8978], ["Bi", "3a", 0, 0, 0.6386]], "relaxed_in": "r²SCAN", "before_relaxation": {"source": "a calculated one from the Alexandria database", "space_group": "R3m", "cell": {"a": 5.483, "c": 26.695}, "sites": [["Ca", "3a", 0, 0, 0], ["Ca", "3a", 0, 0, 0.1278], ["Ca", "3a", 0, 0, 0.508], ["Pd", "3a", 0, 0, 0.3142], ["Pd", "3a", 0, 0, 0.8145], ["Pd", "9b", 0.1658, 0.8342, 0.3987], ["Pd", "9b", 0.1663, 0.8337, 0.8976], ["Bi", "3a", 0, 0, 0.6355]]}}, "values": {"formation_energy_eV_per_atom": -0.576, "energy_above_hull_meV_per_atom": 31, "cohesive_energy_eV_per_atom": 4.02, "band_gap_eV": 0.0, "states_at_fermi_level_per_eV_per_atom": 0.63, "unenhanced_sommerfeld_coefficient_mJ_per_K2_per_mol_of_atoms": 1.48, "density_g_per_cm3": 8.67, "volume_Å3_per_atom": 18.84, "magnetic_order": "none", "formation_energy_with_spin_orbit_eV_per_atom": -0.565, "band_gap_with_spin_orbit_eV": 0.0, "states_at_fermi_level_with_spin_orbit_per_eV_per_atom": 0.63, "dimensions_of_bonding": 3, "is_polar": true, "nearest_neighbours_Å": {"Pd–Pd": 2.69, "Pd–Bi": 2.96, "Ca–Pd": 3.07}, "neighbours": {"Ca1": "12 Pd (3 at 3.13, 3 at 3.18 and 6 at 3.24 Å), 3 Bi at 3.22 Å and 1 Ca at 3.41 Å", "Ca2": "12 Pd (3 at 3.14 and 9 at 3.18 Å) and 4 Ca (3 at 3.39 and 1 at 3.41 Å)", "Ca3": "12 Pd (6 at 3.07, 3 at 3.23 and 3 at 3.32 Å), 3 Ca at 3.39 Å and 1 Bi at 3.40 Å", "Pd1": "6 Pd (3 at 2.71 and 3 at 2.75 Å), 3 Bi at 3.15 Å and 3 Ca at 3.18 Å [icosahedron]", "Pd2": "6 Pd (3 at 2.69 and 3 at 2.70 Å) and 6 Ca (3 at 3.18 and 3 at 3.23 Å) [icosahedron]", "Pd3": "6 Pd at 2.69 to 2.75 Å, 1 Bi at 2.96 Å and 5 Ca (2 at 3.18, 2 at 3.24 and 1 at 3.32 Å) [icosahedron]", "Pd4": "6 Pd (1 at 2.70, 3 at 2.71 and 2 at 2.72 Å), 4 Ca (2 at 3.07, 1 at 3.13 and 1 at 3.14 Å) and 2 Bi at 3.35 Å [icosahedron]", "Bi": "12 Pd (3 at 2.96, 3 at 3.15 and 6 at 3.35 Å) and 4 Ca (3 at 3.22 and 1 at 3.40 Å)"}, "lowest_mixture_of_other_formulas": [{"formula": "CaPd2", "space_group": "Fd-3m", "share_of_atoms": 0.571, "formation_energy_eV_per_atom": -0.716, "structure_is_from": "the Materials Project"}, {"formula": "Ca2Pd9Bi3", "space_group": "Cmcm", "share_of_atoms": 0.333, "formation_energy_eV_per_atom": -0.474, "structure_is_by_analogy": true}, {"formula": "CaPd6Bi", "space_group": "Fm-3m", "share_of_atoms": 0.095, "formation_energy_eV_per_atom": -0.417, "structure_is_from": "our own calculations"}], "energy_above_that_mixture_meV_per_atom": 31}, "notes_on_the_results": {"notes": ["The relaxed crystal is itself among the listed phases, one from Alexandria.", "No lower state came from starting with parallel spins."]}, "run_times": {"relaxation_and_ground_state": ["The learned potential PET-MAD, first guess at the structure, which DFT may not use (12 atoms): 15 s on 4 vCPUs (AMD EPYC).", "Our DFT code, r²SCAN single point, 5 runs (12 atoms): from 16 s (49 k-points, spin-polarised) to 38 s (500 k-points) on 4 vCPUs (AMD EPYC), summing to 2.2 min.", "Our DFT code, r²SCAN relaxation (12 atoms, 196 k-points, 5 steps): 14 s on 16 vCPUs (AMD EPYC).", "Our DFT code, r²SCAN single point with band energies (12 atoms, 196 k-points, bands at 98 k-points): 21 s on 16 vCPUs (AMD EPYC).", "Our DFT code, r²SCAN single point with density of states (12 atoms, 108 k-points, 864-point k-mesh for the density of states): 15 s on 16 vCPUs (AMD EPYC).", "Our DFT code, r²SCAN+SOC single point with density of states (12 atoms, 108 k-points, 864-point k-mesh for the density of states): 49 s on 16 vCPUs (AMD EPYC).", "Together these used 36 vCPU-minutes."]}}